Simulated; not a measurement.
{"formula": "FeZrTe", "space_group": "F-43m", "property": "phonon spectrum", "method": {"name": "harmonic phonons by finite displacements in r²SCAN", "program": "The DFT code for the forces and phonopy 4.13 for the interpolation, with our own scripts for the force constants and sums", "known_error": "In our tests of r²SCAN on insulators without moments, the highest optical frequency at Γ, without any longitudinal shift, was typically 1.3% from the measured one (91 crystals) and the entropy at 298 K 1.2% (62), with nine in ten within about 6 and 4%, but one soft polar mode was 30% too low."}, "notes": ["The force constants are from frozen waves at 8 distinct wavevectors, on a superlattice that is at least 17 Å across.", "The LO–TO splitting is from Born charges and ε∞ found by perturbation theory with r²SCAN.", "The optical frequencies at Γ are without the shift of the longitudinal modes.", "The sums over the modes are given whether or not the crystal survives to each temperature, and leave out anharmonicity and thermal expansion.", "An instability between the calculated wavevectors could be missed, as could a weak one to a uniform strain.", "The Debye temperature is that of a Debye spectrum with the same mean frequency, and can lie far from the usual one, which rests on the sound waves.", "The dispersion's lines are in the reciprocal axes of the conventional cell, and run from Γ up to the wave that doubles the primitive cell. A point with * is interpolated, which is least sure for the lowest branches, and can make a real mode imaginary. At ζ = 0 the longitudinal modes have their shift for that direction.", "The values leave out spin–orbit coupling.", "The remaining notes are on the crystal's structure and ground state.", "The gap in r²SCAN is typically 20 to 30% too narrow, by our tests.", "r²SCAN puts the magnetic metals Cr, Fe and Co too low in energy beside many of their compounds, so this crystal's energy above the hull may be too high."], "values": {"has_imaginary_modes": false, "highest_frequency_cm-1": 318, "optical_frequencies_at_gamma_cm-1": [200, 200, 200, 237, 237, 237], "highest_longitudinal_frequency_at_gamma_cm-1": 318, "frequencies_at_zone_boundary_cm-1": {"X": [97, 108, 108, 203, 203, 225, 225, 243, 287], "L": [139, 139, 172, 172, 173, 205, 224, 224, 279]}, "dispersion_cm-1": {"(ζ, 0, 0)": {"ζ = 0": [0, 0, 0, 200, 200, 203, 237, 237, 318], "ζ = 1/4*": [38, 38, 82, 192, 202, 202, 236, 236, 316], "ζ = 1/2": [72, 72, 150, 166, 205, 205, 232, 232, 312], "ζ = 3/4*": [98, 98, 118, 205, 205, 215, 226, 226, 300], "ζ = 1": [97, 108, 108, 203, 203, 225, 225, 243, 287]}, "(ζ, ζ, 0)": {"ζ = 0": [0, 0, 0, 200, 200, 203, 237, 237, 318], "ζ = 1/4*": [53, 72, 103, 191, 195, 204, 235, 235, 311], "ζ = 1/2": [93, 137, 164, 167, 181, 218, 226, 238, 283], "ζ = 3/4*": [99, 127, 130, 191, 210, 220, 223, 245, 269], "ζ = 1": [97, 108, 108, 203, 203, 225, 225, 243, 287]}, "(ζ, ζ, ζ)": {"ζ = 0": [0, 0, 0, 200, 200, 203, 237, 237, 318], "ζ = 1/8*": [41, 41, 63, 199, 199, 202, 236, 236, 315], "ζ = 1/4": [81, 81, 118, 193, 193, 200, 233, 233, 306], "ζ = 3/8*": [118, 118, 159, 183, 183, 200, 227, 227, 290], "ζ = 1/2": [139, 139, 172, 172, 173, 205, 224, 224, 279]}}, "density_of_states": {"bin_width_cm-1": 20, "percent_of_modes": [0, 0, 1, 2, 5, 11, 8, 7, 5, 11, 16, 20, 4, 5, 4, 2]}, "mean_frequency_cm-1": 188, "mean_frequency_by_element_cm-1": {"Fe": 226, "Zr": 183, "Te": 155}, "debye_temperature_of_the_mean_frequency_K": 361, "widest_gap_cm-1": 12, "branch_groups": [{"branches": 8, "range_cm-1": [0, 248], "kinetic_energy_percent": {"Te": 37, "Zr": 36, "Fe": 27}}, {"branches": 1, "range_cm-1": [260, 318], "kinetic_energy_percent": {"Fe": 84, "Zr": 12}}], "zero_point_energy_meV_per_atom": 35.0, "vibrational_free_energy_meV_per_atom": {"50 K": 35, "100 K": 32, "200 K": 17, "298 K": -9, "600 K": -132, "1000 K": -353}, "vibrational_entropy_J_per_K_mol_atoms": {"50 K": 1.9, "100 K": 8.3, "200 K": 20.9, "298 K": 29.8, "600 K": 46.6, "1000 K": 59.2}, "isochoric_heat_capacity_J_per_K_mol_atoms": {"50 K": 4.9, "100 K": 14.1, "200 K": 21.2, "298 K": 23.2, "600 K": 24.5, "1000 K": 24.8}, "isochoric_specific_heat_at_298_K_J_per_g_K": 0.253, "mean_on_site_force_constant_N_per_m": {"Fe": 177, "Zr": 197, "Te": 199}, "rms_displacement_along_one_axis_at_298_K_Å": {"Fe": 0.063, "Zr": 0.063, "Te": 0.062}, "rms_displacement_along_one_axis_at_0_K_Å": {"Fe": 0.038, "Zr": 0.034, "Te": 0.031}}, "structure": {"cell": {"a": 6.056}, "sites": [["Fe", "4a", 0, 0, 0], ["Zr", "4c", 0.25, 0.25, 0.25], ["Te", "4d", 0.75, 0.75, 0.75]], "relaxed_in": "r²SCAN", "starting_structure": "a calculated one from the Alexandria database"}, "ground_state": {"method": "r²SCAN", "program": "dft", "energy_above_hull_meV_per_atom": 250, "magnetic_order": "none"}, "notes_on_the_results": {"notes": ["The zone's boundary is listed only where a wave doubles the cell. The softest mode there has 60% of its kinetic energy on Te and 40% on Zr, and moves the atoms mostly along the wavevector."]}, "run_times": {"this_property": ["r²SCAN single point, 8 runs: from 5 s (3 atoms, 8×8×8 k-mesh) to 36 s (6 atoms, 256 k-points) on 4 vCPUs, summing to 2.6 min.", "r²SCAN single point, 16 runs (12 atoms, 128 k-points): 8 to 42 s each on 16 vCPUs, summing to 4.8 min.", "r²SCAN DFPT permittivity and Born charges with their ground state (3 atoms, 7×7×7 k-mesh, further k-points of its own for the field's response): 8 s on 4 vCPUs (AMD EPYC).", "phonopy, phonon spectrum and thermal properties from given force constants (3 atoms): 1 s on 4 vCPUs (AMD EPYC).", "phonopy, phonon density of states from given force constants (3 atoms): 2 s on 4 vCPUs (AMD EPYC).", "phonopy, phonon dispersion from given force constants (3 atoms): 1 s on 4 vCPUs (AMD EPYC).", "Together these used 88 vCPU-minutes."]}}